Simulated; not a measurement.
{"formula": "Ni5CuAl2", "space_group": "I4/mmm", "property": "magnetic moments under pressure", "method": {"name": "r²SCAN, from cells of slightly less and more volume with the shape and atoms relaxed, at 0 K", "program": "dft", "known_error": "In our tests of r²SCAN on three strongly magnetic metals, the net moment's fall with pressure was within 12% of the measured one in two of them, but three times too small in YFe₂, and in 29 crystals whose d ln m/d ln V was 1 or more, another meta-GGA found no magnetic order in half, and typically differed by a factor of two in the rest."}, "caution": "The crystal's structure or ground state is in some doubt; see the notes after the results.", "structure": {"cell": {"a": 5.064, "c": 6.911}, "sites": [["Ni", "2a", 0, 0, 0], ["Ni", "8f", 0.25, 0.25, 0.25], ["Cu", "2b", 0, 0, 0.5], ["Al", "4c", 0, 0.5, 0]], "relaxed_in": "r²SCAN", "starting_structure": "a calculated one from the Alexandria database"}, "values": {"log_moment_slope_with_log_volume": 1.9, "hydrostatic_bulk_modulus_GPa": 195}, "ground_state": {"method": "r²SCAN", "program": "dft", "energy_above_hull_meV_per_atom": 7, "magnetic_order": "ferromagnetic"}, "notes_on_the_results": {"notes": ["With 2% less and more volume (steps of 0.02 in ln V), and the shape and atoms relaxed, in the same magnetic order, the pressure changes by +4.09 and −3.73 GPa, which is a bulk modulus of 195 GPa. Each 1% of volume changes a by 0.33% and c by 0.33%.", "The integral of the spin density's size, which is 0.15 μB per atom, changes by −3.80% when squeezed and by +3.79% when stretched, so d ln m/d ln V is 1.90. The net moment changes by −0.021 and +0.021 μB per formula unit.", "The remaining notes are on the crystal's structure and ground state.", "DFT often gives a metal weak moments that the real one lacks, so this one's may not be real."]}, "run_times": {"this_property": ["r²SCAN relaxation in a fixed cell, 7 runs (8 atoms, 10×10×10 k-mesh, spin-polarised, 1 step): 11 to 12 s each on 16 vCPUs (AMD EPYC), summing to 79 s."]}}